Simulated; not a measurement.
{"formula": "C18H14O2", "space_group": "P-1", "property": "band gap", "method": {"name": "HSE06, without phonons or spin–orbit coupling, but for the values that name the coupling", "program": "dft", "known_error": ""}, "notes": ["HSE06's band edges were sought on its k-mesh, at points where the ground state's bands lie at or near their edges, and where its own levels pointed to a narrower gap. So a place that symmetry doesn't fix is usually taken from those bands, and is only rough.", "Coordinates of k are in the reciprocal axes of the conventional cell."], "structure": {"cell": {"a": 7.596, "b": 8.447, "c": 11.092, "alpha": 79.96, "beta": 71.53, "gamma": 64.39}, "sites": [["C", "2i", 0.0092, 0.214, 0.4256], ["C", "2i", 0.0559, 0.6374, 0.6538], ["C", "2i", 0.0477, 0.4702, 0.3123], ["C", "2i", 0.1712, 0.1763, 0.4734], ["C", "2i", 0.2149, 0.4353, 0.3574], ["C", "2i", 0.2256, 0.2653, 0.9466], ["C", "2i", 0.2468, 0.0866, 0.9257], ["C", "2i", 0.2569, 0.9564, 0.0269], ["C", "2i", 0.2577, 0.045, 0.8079], ["C", "2i", 0.2615, 0.9838, 0.148], ["C", "2i", 0.2716, 0.289, 0.4436], ["C", "2i", 0.2717, 0.7884, 0.0051], ["C", "2i", 0.2713, 0.88, 0.7869], ["C", "2i", 0.2835, 0.8526, 0.2412], ["C", "2i", 0.2771, 0.7539, 0.8835], ["C", "2i", 0.2832, 0.6589, 0.1051], ["C", "2i", 0.29, 0.689, 0.2215], ["C", "2i", 0.3226, 0.5504, 0.3244], ["H", "2i", -0.0028, 0.5875, 0.2527], ["H", "2i", 0.071, 0.8717, 0.5482], ["H", "2i", 0.0787, 0.3363, 0.0128], ["H", "2i", 0.1891, 0.6043, 0.6854], ["H", "2i", 0.2217, 0.0627, 0.5364], ["H", "2i", 0.2385, 0.3422, 0.8568], ["H", "2i", 0.2526, 0.1091, 0.1666], ["H", "2i", 0.259, 0.1409, 0.7289], ["H", "2i", 0.2792, 0.8525, 0.6931], ["H", "2i", 0.2979, 0.8719, 0.3311], ["H", "2i", 0.2884, 0.626, 0.8683], ["H", "2i", 0.2954, 0.5319, 0.0869], ["H", "2i", 0.343, 0.2575, 0.9872], ["H", "2i", 0.4551, 0.3581, 0.4769], ["O", "2i", 0.417, 0.2555, 0.4993], ["O", "2i", 0.445, 0.5353, 0.3828]], "relaxed_in": "r²SCAN+rVV10", "starting_structure": "a measured one from the Crystallography Open Database"}, "values": {"band_gap_eV": 2.79, "gap_type": "indirect", "valence_top_at": "zone-boundary point k = (0.5, 0, 0.5)", "conduction_bottom_at": "Γ", "least_direct_gap_eV": 2.85, "least_direct_gap_at": "near k = (0.4, 0.07, 0.24)", "band_gap_with_spin_orbit_eV": 2.79}, "ground_state": {"method": "r²SCAN+rVV10", "program": "dft", "energy_above_hull_meV_per_atom": 164, "band_gap_eV": 2.16, "magnetic_order": "none"}, "notes_on_the_results": {"notes": ["Spin–orbit coupling doesn't change the gap in r²SCAN on this structure, and so is taken not to change HSE06's.", "The remaining notes are on the crystal's structure and ground state.", "Its volume ends 7% smaller than in the measured structure from which it began. The calculation leaves out thermal and zero-point expansion."]}, "run_times": {"this_property": ["HSE06 single point with band energies (68 atoms, 18 k-points, bands at 8 k-points): 55 s on 32 vCPUs (Intel Xeon).", "r²SCAN single point, 2 runs (68 atoms): 12 s (18 k-points) and 29 s (75 k-points) on 16 vCPUs (Intel Xeon).", "r²SCAN single point with band energies, 4 runs (68 atoms, 18 k-points): from 10 s (bands at 15 k-points) to 22 s (bands at 93 k-points) on 16 vCPUs, summing to 68 s.", "r²SCAN+SOC single point with band energies (68 atoms, 18 k-points, with a search for the band edges over many further k-points): 32 s on 16 vCPUs (Intel Xeon).", "Together these used 67 vCPU-minutes.", "Of these, the runs added for a study of the band edges with spin–orbit coupling (methods run: r²SCAN, r²SCAN+SOC) used 38 vCPU-minutes.", "A calculation may also rest on runs that weren't added for it."]}}